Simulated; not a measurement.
{"material": "amorphous Al₂Ti₂O₇ on monolayer WS₂", "family": "amorphous insulators on monolayer channels", "design": {"channel": "WS2", "host": "Ti", "guest": "Al", "share": 0.5, "nitrogen": 0}, "what": "one periodic stack of amorphous Al₂Ti₂O₇ and monolayer WS₂, with two interfaces", "formula": "Al22Ti22W12H8O81S24", "method": "A stack is periodic, with one perfect trigonal prismatic sheet of 12 formula units between the two faces of a film of the insulator. The film was melted and quenched alone by the learned potential PET-MAD, with every mass set to 25 u, and four hydrogens on each face, which extra anions balance (two H₂O in an oxide). Restraints kept it within 21 Å, the anions apart, and each hydrogen on an anion near its face. That potential, with D3's dispersion, laid the sheet on the film and set the stack's height. Then r²SCAN+rVV10 relaxed its atoms for up to about eight steps at Γ, and r²SCAN at one other k-point lined up the sheet and the film's middle by the potentials at their atoms. The insulator's edges are medians over 6 cells of the glass alone, which PET-MAD quenched and r²SCAN relaxed. They are from PBE0 with 1/ε∞ of exact exchange, in one snapshot of PET-MAD's zero-point and 300 K vibrations. The sheet is cut from the 2H crystal, as r²SCAN+rVV10 relaxes that. Its edges are the free sheet's in HSE06, each moved as spin–orbit coupling moves r²SCAN's. The code is our DFT code, but for the crystal, the spin–orbit shifts and the glass's ε∞, which are VASP's.", "check_against_measurements": {"summary": "This method failed its check, against 20 barriers for holes by photoemission on MoS₂ and WS₂ of one or more layers. A change of insulator was 1.31 eV off (root mean square), where 0.5 was allowed and predicting no change gives 1.28. The values were 1.0 eV off, and the worst, one each of TiO₂ and ZnO, 2.5 eV. Three changes of channel on silica were 0.95 eV off, against 0.57. Six conduction edges by internal photoemission were from 0.4 eV too low to 1.4 eV too high. These figures are from before hydrogen was tethered to the anions in the melt. The channel's gap, which the barrier for electrons subtracts, is unchecked, as are the density, the permittivity and the bonds.", "properties": {}}, "caveats": ["The barriers rest on the dipoles of the film's faces, which the potential and the assumed amount of hydrogen set, and the standard errors leave that out. The potential feels no long-range field, and nothing keeps a film unpolarised. So a stack's barriers are for the film's middle, between faces whose own can differ by 2 eV. An insulator that is grown on a sheet may meet it quite differently, and its screening of the sheet's gap isn't included.", "A stack has a gap if r²SCAN gives it over 0.3 eV at its one k-point. The others are averaged in, and the mean is unsound if they are the majority.", "By our own rule, a cell is partly crystallised if its cations' strongest Bragg peak is over half a perfect crystal's. Glassy ones have 0.15 to 0.4 of it, and some lie between.", "The hybrid's gaps of these glasses can miss those of real films by about 2 eV either way. Silica's is 9.9 eV against a measured 8.9 (Afanas'ev and Stesmans, 2000).", "The quick quench leaves defects in some films, such as molecules of water, or silicon with under four anions."], "against_photoemission": "This very pair wasn't compared. In the check's Al₂O₃ on monolayer WS₂, the barrier for holes is 0.32 eV above one group's measured value. This design may miss by another amount.", "this_stack": {"electron_barrier_ev": 1.525, "hole_barrier_ev": 1.954, "r2scan_gap_at_one_k_point_ev": 2.349}, "mean_of_all_stacks": {"electron_barrier_ev": 0.71, "hole_barrier_ev": 2.771, "percent_with_a_gap": 100.0}, "partly_crystallised": false, "strongest_bragg_peak_of_the_cations": 0.345, "closest_pair_across_without_hydrogen": {"atoms": "S–O", "angstrom": 2.95}, "hydrogens_on_no_anion": 0, "oxygens_with_two_or_more_hydrogens": 2, "quench_ps": 13.8, "structure_from_learned_potential": {"lattice_angstrom": [[10.97, 0.0, 0.0], [-5.485, 9.5, 0.0], [0.0, 0.0, 23.929]], "sites_fractional": [["W", 0.1527, 0.6548, 0.0646], ["S", 0.8187, 0.3215, 0.9995], ["S", 0.8198, 0.3228, 0.1304], ["W", 0.3197, 0.988, 0.0659], ["S", 0.9861, 0.6556, 0.9995], ["S", 0.9862, 0.6551, 0.1303], ["W", 0.1529, 0.1548, 0.065], ["S", 0.8215, 0.8236, 0.9993], ["S", 0.8195, 0.8223, 0.1287], ["W", 0.3171, 0.486, 0.0632], ["S", 0.9863, 0.1552, 1.0], ["S", 0.9861, 0.1561, 0.13], ["W", 0.4856, 0.8231, 0.064], ["S", 0.1513, 0.488, 0.9985], ["S", 0.1536, 0.4885, 0.1295], ["W", 0.4859, 0.3217, 0.0649], ["S", 0.154, 0.9879, 0.0007], ["S", 0.1523, 0.9889, 0.1311], ["W", 0.6532, 0.655, 0.0635], ["S", 0.3187, 0.3191, 0.9991], ["S", 0.3194, 0.3225, 0.1299], ["W", 0.8194, 0.9894, 0.0647], ["S", 0.4862, 0.6554, 0.9984], ["S", 0.4827, 0.6531, 0.1265], ["W", 0.6526, 0.1553, 0.0653], ["S", 0.3188, 0.8228, 0.9994], ["S", 0.3194, 0.8206, 0.1304], ["W", 0.8196, 0.4885, 0.0648], ["S", 0.4853, 0.1544, 0.0001], ["S", 0.4866, 0.1563, 0.1306], ["W", 0.9873, 0.8219, 0.0651], ["S", 0.6525, 0.4876, 0.9991], ["S", 0.6524, 0.4896, 0.1296], ["W", 0.9859, 0.3224, 0.0646], ["S", 0.6536, 0.9899, 0.9994], ["S", 0.6524, 0.9878, 0.1302], ["Ti", 0.0304, 0.6909, 0.3232], ["Ti", 0.1762, 0.2719, 0.5032], ["Al", 0.6244, 0.4111, 0.6755], ["Ti", 0.1552, 0.085, 0.6271], ["O", 0.296, 0.2504, 0.3363], ["O", 0.6343, 0.6958, 0.2301], ["O", 0.5859, 0.2403, 0.6361], ["O", 0.7147, 0.2238, 0.2731], ["Al", 0.2512, 0.5687, 0.7758], ["Al", 0.5541, 0.5849, 0.7625], ["Al", 0.8467, 0.878, 0.6505], ["O", 0.9222, 0.832, 0.7051], ["O", 0.4369, 0.357, 0.6998], ["Al", 0.1878, 0.9717, 0.5197], ["O", 0.3818, 0.013, 0.349], ["O", 0.332, 0.7522, 0.599], ["O", 0.8763, 0.4983, 0.322], ["Ti", 0.5273, 0.3103, 0.4428], ["Ti", 0.4061, 0.9059, 0.5503], ["O", 0.2861, 0.8791, 0.7774], ["O", 0.3893, 0.8157, 0.3924], ["O", 0.8571, 0.5503, 0.5513], ["O", 0.4757, 0.1616, 0.7626], ["Ti", 0.5662, 0.6789, 0.3131], ["O", 0.0197, 0.2898, 0.5118], ["O", 0.4614, 0.8929, 0.6897], ["O", 0.6036, 0.3066, 0.3615], ["O", 0.2008, 0.0066, 0.4413], ["O", 0.4273, 0.6382, 0.7446], ["O", 0.4365, 0.7325, 0.298], ["Ti", 0.7052, 0.0565, 0.5217], ["O", 0.1213, 0.109, 0.9015], ["O", 0.3357, 0.2271, 0.6045], ["O", 0.171, 0.6257, 0.8226], ["O", 0.2567, 0.8514, 0.4955], ["Ti", 0.8918, 0.3404, 0.2988], ["O", 0.5325, 0.6596, 0.3955], ["Ti", 0.935, 0.4242, 0.5321], ["O", 0.1261, 0.9174, 0.5924], ["O", 0.6692, 0.507, 0.4249], ["O", 0.0316, 0.9855, 0.3675], ["O", 0.9701, 0.3764, 0.6293], ["O", 0.4706, 0.9803, 0.2627], ["O", 0.1727, 0.2898, 0.6534], ["Al", 0.3742, 0.8545, 0.3181], ["O", 0.9525, 0.017, 0.2526], ["O", 0.1364, 0.1082, 0.5319], ["O", 0.7112, 0.7432, 0.7866], ["O", 0.7902, 0.9609, 0.5393], ["Ti", 0.5353, 0.1705, 0.3018], ["O", 0.1938, 0.6013, 0.7079], ["Ti", 0.2944, 0.5866, 0.5561], ["Al", 0.9808, 0.7346, 0.5794], ["O", 0.9945, 0.8198, 0.505], ["O", 0.0109, 0.8045, 0.2734], ["O", 0.1011, 0.2306, 0.4256], ["Ti", 0.2443, 0.5457, 0.2987], ["O", 0.9645, 0.6176, 0.7486], ["Al", 0.679, 0.5216, 0.5513], ["O", 0.702, 0.8738, 0.6853], ["O", 0.7787, 0.1429, 0.666], ["O", 0.3713, 0.6459, 0.489], ["O", 0.6174, 0.9708, 0.7812], ["O", 0.2427, 0.5273, 0.3724], ["O", 0.2005, 0.1621, 0.7864], ["O", 0.6797, 0.5504, 0.7275], ["Al", 0.3747, 0.6576, 0.4166], ["Ti", 0.0639, 0.243, 0.7924], ["Al", 0.4296, 0.3722, 0.2922], ["O", 0.5959, 0.5184, 0.3147], ["O", 0.1863, 0.041, 0.695], ["Ti", 0.0614, 0.9772, 0.7564], ["O", 0.9239, 0.0267, 0.7722], ["Al", 0.7332, 0.9089, 0.7635], ["Ti", 0.9971, 0.838, 0.4217], ["O", 0.866, 0.7043, 0.3614], ["Al", 0.7676, 0.2799, 0.6319], ["O", 0.0688, 0.4284, 0.2669], ["O", 0.771, 0.2447, 0.5558], ["O", 0.201, 0.7083, 0.2978], ["Ti", 0.355, 0.396, 0.6357], ["O", 0.0192, 0.8264, 0.8021], ["O", 0.2937, 0.4115, 0.5521], ["Al", 0.4867, 0.2314, 0.5781], ["O", 0.9185, 0.2643, 0.3577], ["Al", 0.7252, 0.5012, 0.355], ["O", 0.0362, 0.6674, 0.6344], ["Al", 0.8459, 0.6909, 0.7537], ["O", 0.7783, 0.1151, 0.4503], ["Al", 0.8224, 0.8252, 0.5211], ["Al", 0.3629, 0.7015, 0.6747], ["O", 0.5827, 0.9841, 0.5889], ["Ti", 0.9381, 0.2645, 0.4346], ["Al", 0.1172, 0.7314, 0.7915], ["Al", 0.6315, 0.9767, 0.658], ["O", 0.9088, 0.4104, 0.4576], ["O", 0.3881, 0.5808, 0.6319], ["O", 0.3693, 0.4879, 0.2723], ["Ti", 0.9193, 0.8882, 0.3068], ["O", 0.1188, 0.5508, 0.5423], ["O", 0.7973, 0.4283, 0.6747], ["O", 0.7317, 0.8349, 0.317], ["O", 0.2217, 0.4099, 0.8046], ["O", 0.9676, 0.2328, 0.8575], ["O", 0.8191, 0.8252, 0.4437], ["O", 0.3808, 0.0612, 0.5513], ["O", 0.3496, 0.2871, 0.4484], ["O", 0.5812, 0.4726, 0.613], ["O", 0.8409, 0.7741, 0.5933], ["O", 0.4923, 0.1347, 0.4444], ["O", 0.6624, 0.6507, 0.5134], ["O", 0.5757, 0.3484, 0.5199], ["Al", 0.6619, 0.6608, 0.4394], ["O", 0.1026, 0.7629, 0.3925], ["Ti", 0.4635, 0.9883, 0.7588], ["Ti", 0.9987, 0.5368, 0.6816], ["O", 0.4726, 0.2572, 0.2579], ["O", 0.0019, 0.2913, 0.7335], ["Al", 0.9801, 0.2303, 0.6629], ["Ti", 0.3637, 0.9521, 0.4302], ["O", 0.5203, 0.943, 0.4888], ["O", 0.968, 0.0596, 0.6393], ["O", 0.4586, 0.4224, 0.8043], ["Ti", 0.203, 0.1582, 0.3948], ["Al", 0.3826, 0.2539, 0.7624], ["H", 0.6973, 0.7905, 0.2169], ["H", 0.5619, 0.6513, 0.2013], ["H", 0.027, 0.0484, 0.2254], ["H", 0.5266, 0.9708, 0.234], ["H", 0.3692, 0.4183, 0.8166], ["H", 0.1733, 0.1208, 0.8674], ["H", 0.9954, 0.3227, 0.8745], ["H", 0.0623, 0.1502, 0.8939]]}, "structure_after_r2scan": {"lattice_angstrom": [[10.97, 0.0, 0.0], [-5.485, 9.5, 0.0], [0.0, 0.0, 23.929]], "sites_fractional": [["W", 0.1174, 0.6139, 0.0505], ["S", 0.7837, 0.2808, 0.9852], ["S", 0.7835, 0.2812, 0.1166], ["W", 0.2838, 0.9471, 0.051], ["S", 0.9505, 0.6136, 0.9849], ["S", 0.9508, 0.614, 0.1162], ["W", 0.1169, 0.1132, 0.0508], ["S", 0.7843, 0.781, 0.9847], ["S", 0.7842, 0.7804, 0.1151], ["W", 0.282, 0.4458, 0.05], ["S", 0.9499, 0.1147, 0.9863], ["S", 0.9501, 0.114, 0.1163], ["W", 0.4498, 0.781, 0.05], ["S", 0.1158, 0.4468, 0.9846], ["S", 0.1175, 0.4477, 0.1162], ["W", 0.4506, 0.2806, 0.0508], ["S", 0.1176, 0.947, 0.9851], ["S", 0.1171, 0.9468, 0.1165], ["W", 0.6169, 0.6133, 0.0499], ["S", 0.2835, 0.2795, 0.985], ["S", 0.2834, 0.2805, 0.1163], ["W", 0.7832, 0.9471, 0.0506], ["S", 0.4495, 0.6134, 0.9844], ["S", 0.4481, 0.6125, 0.1145], ["W", 0.6172, 0.1142, 0.0509], ["S", 0.2833, 0.7811, 0.9847], ["S", 0.2838, 0.7802, 0.1163], ["W", 0.7834, 0.4473, 0.0507], ["S", 0.4506, 0.1138, 0.9853], ["S", 0.4506, 0.1142, 0.1166], ["W", 0.9513, 0.7807, 0.0504], ["S", 0.6169, 0.4466, 0.9848], ["S", 0.6168, 0.4476, 0.1163], ["W", 0.9502, 0.2814, 0.051], ["S", 0.6171, 0.9479, 0.9849], ["S", 0.6164, 0.9466, 0.1163], ["Ti", 0.0397, 0.7072, 0.328], ["Ti", 0.1918, 0.2874, 0.5076], ["Al", 0.6378, 0.4229, 0.6792], ["Ti", 0.1667, 0.0958, 0.6317], ["O", 0.3055, 0.2622, 0.3398], ["O", 0.6121, 0.6915, 0.225], ["O", 0.6006, 0.2525, 0.6411], ["O", 0.728, 0.2404, 0.2763], ["Al", 0.2559, 0.5673, 0.7825], ["Al", 0.5657, 0.5922, 0.7675], ["Al", 0.8575, 0.8884, 0.6555], ["O", 0.9319, 0.8398, 0.7095], ["O", 0.4507, 0.367, 0.7038], ["Al", 0.1999, 0.9842, 0.5234], ["O", 0.3796, 0.0229, 0.3444], ["O", 0.3588, 0.7697, 0.5997], ["O", 0.8881, 0.5125, 0.327], ["Ti", 0.5303, 0.3093, 0.4471], ["Ti", 0.4274, 0.9179, 0.5493], ["O", 0.2996, 0.885, 0.7841], ["O", 0.3949, 0.8307, 0.394], ["O", 0.8686, 0.5635, 0.5557], ["O", 0.489, 0.1695, 0.7664], ["Ti", 0.571, 0.682, 0.3124], ["O", 0.0356, 0.3074, 0.5166], ["O", 0.4719, 0.8992, 0.695], ["O", 0.6117, 0.3121, 0.366], ["O", 0.1955, 0.0196, 0.4447], ["O", 0.4352, 0.6414, 0.7506], ["O", 0.4421, 0.7408, 0.3008], ["Ti", 0.7258, 0.0703, 0.5293], ["O", 0.0672, 0.104, 0.8765], ["O", 0.3495, 0.2348, 0.6094], ["O", 0.1735, 0.6268, 0.8275], ["O", 0.2705, 0.867, 0.495], ["Ti", 0.9033, 0.3545, 0.3029], ["O", 0.543, 0.6746, 0.3956], ["Ti", 0.9506, 0.4402, 0.5374], ["O", 0.1369, 0.9279, 0.5947], ["O", 0.6647, 0.5105, 0.4286], ["O", 0.0305, 0.0013, 0.3708], ["O", 0.9863, 0.3868, 0.6387], ["O", 0.4978, 0.9931, 0.267], ["O", 0.1871, 0.2984, 0.6572], ["Al", 0.3839, 0.8662, 0.3183], ["O", 0.9859, 0.0629, 0.2568], ["O", 0.1509, 0.1237, 0.5364], ["O", 0.7217, 0.7515, 0.7912], ["O", 0.8112, 0.9751, 0.5461], ["Ti", 0.5463, 0.1814, 0.3043], ["O", 0.206, 0.6098, 0.7141], ["Ti", 0.3115, 0.6013, 0.5603], ["Al", 0.9913, 0.7461, 0.585], ["O", 0.0013, 0.8312, 0.5075], ["O", 0.0132, 0.8183, 0.2783], ["O", 0.1135, 0.251, 0.4295], ["Ti", 0.2525, 0.5582, 0.3031], ["O", 0.9755, 0.6266, 0.7534], ["Al", 0.688, 0.5269, 0.5545], ["O", 0.7107, 0.8827, 0.6892], ["O", 0.7914, 0.1546, 0.6741], ["O", 0.3794, 0.6559, 0.4907], ["O", 0.6283, 0.9778, 0.7865], ["O", 0.2495, 0.542, 0.3765], ["O", 0.2171, 0.1713, 0.7871], ["O", 0.6917, 0.5595, 0.7322], ["Al", 0.3866, 0.6752, 0.4186], ["Ti", 0.075, 0.2469, 0.8046], ["Al", 0.4416, 0.3817, 0.2965], ["O", 0.6101, 0.5287, 0.3173], ["O", 0.1945, 0.0439, 0.6981], ["Ti", 0.0729, 0.9892, 0.7614], ["O", 0.9323, 0.0341, 0.7746], ["Al", 0.7441, 0.9167, 0.7676], ["Ti", 0.9944, 0.8518, 0.4252], ["O", 0.8764, 0.7075, 0.3722], ["Al", 0.7837, 0.2922, 0.6382], ["O", 0.0802, 0.4405, 0.2704], ["O", 0.7922, 0.265, 0.5622], ["O", 0.2073, 0.721, 0.3009], ["Ti", 0.3693, 0.4055, 0.6393], ["O", 0.0315, 0.8365, 0.8065], ["O", 0.3133, 0.425, 0.556], ["Al", 0.4978, 0.2341, 0.583], ["O", 0.9281, 0.2801, 0.3626], ["Al", 0.7337, 0.5085, 0.3607], ["O", 0.0514, 0.6804, 0.6387], ["Al", 0.8578, 0.7007, 0.7583], ["O", 0.793, 0.1375, 0.4571], ["Al", 0.8306, 0.8327, 0.5262], ["Al", 0.3788, 0.707, 0.6835], ["O", 0.5982, 0.0109, 0.5949], ["Ti", 0.9517, 0.2844, 0.4399], ["Al", 0.128, 0.7393, 0.7962], ["Al", 0.6424, 0.9899, 0.6632], ["O", 0.9276, 0.4332, 0.4627], ["O", 0.3979, 0.5898, 0.6371], ["O", 0.383, 0.5006, 0.2791], ["Ti", 0.9353, 0.9189, 0.3049], ["O", 0.1349, 0.5645, 0.5507], ["O", 0.8118, 0.4432, 0.6783], ["O", 0.7445, 0.8356, 0.3094], ["O", 0.2363, 0.4156, 0.8155], ["O", 0.9652, 0.2624, 0.8613], ["O", 0.8195, 0.8358, 0.4478], ["O", 0.3927, 0.069, 0.553], ["O", 0.357, 0.2954, 0.4527], ["O", 0.5937, 0.4845, 0.6168], ["O", 0.8517, 0.7847, 0.5982], ["O", 0.4761, 0.1261, 0.4446], ["O", 0.6714, 0.658, 0.5175], ["O", 0.5851, 0.3514, 0.5238], ["Al", 0.6635, 0.6674, 0.4434], ["O", 0.1264, 0.7986, 0.3931], ["Ti", 0.4756, 0.9961, 0.7642], ["Ti", 0.0129, 0.5495, 0.6863], ["O", 0.4835, 0.2681, 0.2608], ["O", 0.0241, 0.2985, 0.7426], ["Al", 0.995, 0.2397, 0.672], ["Ti", 0.3341, 0.9506, 0.4237], ["O", 0.5544, 0.9465, 0.4961], ["O", 0.9801, 0.0701, 0.6458], ["O", 0.4728, 0.4295, 0.809], ["Ti", 0.2066, 0.1726, 0.398], ["Al", 0.3973, 0.2635, 0.766], ["H", 0.687, 0.7761, 0.2083], ["H", 0.5366, 0.6468, 0.1976], ["H", 0.0725, 0.1149, 0.2362], ["H", 0.5633, 0.9834, 0.2433], ["H", 0.3825, 0.4241, 0.8222], ["H", 0.1649, 0.1417, 0.8871], ["H", 0.9695, 0.3523, 0.8603], ["H", 0.031, 0.1541, 0.8987]]}, "definitions": "The barrier for holes is the channel's valence edge less the insulator's, and that for electrons is the insulator's conduction edge less the channel's. By our own rule, the glass's valence edge passes over one filled level for every 20 anions, which in oxides usually puts it 0.2 to 0.7 eV under the highest, and with nitrogen can put it further. Its conduction edge passes over up to as many empty levels that are spread over fewer than ten atoms.", "run_times": ["r²SCAN and HSE06 on the channel in our DFT code, 2 runs (3 to 12 atoms): 22 to 28 s each on 16 vCPUs (AMD EPYC, Intel Xeon).", "melt, quench and vibrations of the glass with PET-MAD, 6 runs (110 atoms): 818 to 1,363 s each on 4 vCPUs (Intel Xeon).", "r²SCAN relaxation of the glass in our DFT code, 6 runs (110 atoms): 114 to 442 s each on 16 vCPUs (AMD EPYC, Intel Xeon).", "levels of the glass in our DFT code, once with HSE06 and twice with dielectric-dependent PBE0, 6 runs (110 atoms): 258 to 387 s each on 16 vCPUs (AMD EPYC, Intel Xeon).", "melt and quench of the film with PET-MAD, 16 runs (133 atoms): 1,042 to 1,941 s each on 4 vCPUs (Intel Xeon).", "relaxation of the sheet on the film with PET-MAD and D3, 16 runs (169 atoms): 486 to 918 s each on 4 vCPUs (AMD EPYC).", "r²SCAN+rVV10 relaxation of the stack in our DFT code, 16 runs (169 atoms): 56 to 456 s each on 16 vCPUs (AMD EPYC, Intel Xeon)."]}